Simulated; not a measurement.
{"formula": "Ti3TaGe2C2", "space_group": "P3m1", "property": "plasma frequency and Fermi velocity", "method": {"name": "r²SCAN", "program": "The DFT code and BoltzTraP2 26.3.1", "known_error": "In our tests on 28 metals, its plasma frequencies missed the measured ones by 13% in the median and were mostly too high, most of all in the magnets Fe and FeSn, at 1.7 and 2.6 times the measured."}, "notes": ["BoltzTraP2 interpolated the bands from 1542 irreducible k-points. The sums over the Fermi surface are at 300 K, without spin–orbit coupling. The plasma frequency is Drude's, unscreened. All electrons are taken to have one mean free path λ, which isn't calculated. Correlations that make electrons heavier are left out."], "structure": {"cell": {"a": 3.1, "c": 12.947}, "sites": [["Ti", "1a", 0, 0, 0], ["Ti", "1a", 0, 0, 0.318], ["Ti", "1b", "1/3", "2/3", 0.4956], ["Ta", "1b", "1/3", "2/3", 0.8151], ["Ge", "1a", 0, 0, 0.653], ["Ge", "1b", "1/3", "2/3", 0.1589], ["C", "1c", "2/3", "1/3", 0.4065], ["C", "1c", "2/3", "1/3", 0.9119]], "relaxed_in": "r²SCAN", "starting_structure": "a calculated one, made by putting other elements into a structure from the Materials Project or the Crystallography Open Database and relaxing it with the learned potential PET-OMat"}, "values": {"plasma_frequency_eV": 4.82, "rms_fermi_velocity_1e5_m_per_s": 5.58, "resistivity_times_mean_free_path_1e-16_ohm_m2": 12.6, "lowest_plasma_frequency_eV": 3.59, "highest_plasma_frequency_eV": 5.33, "resistivity_times_mean_free_path_along_best_axis_1e-16_ohm_m2": 10.6, "resistivity_times_mean_free_path_along_worst_axis_1e-16_ohm_m2": 20.5}, "ground_state": {"method": "r²SCAN", "program": "dft", "energy_above_hull_meV_per_atom": 6, "magnetic_order": "none"}, "notes_on_the_results": {"notes": ["The plasma frequency is 5.33 eV in the ab plane and 3.59 along c, with a root mean square of 4.82. On their own k-mesh, these sums have 0.38 states per eV and atom at the Fermi level.", "The resistivity times λ is 10.6 × 10⁻¹⁶ Ω m² in the ab plane and 20.5 along c, with a harmonic mean of 12.6."]}, "run_times": {"this_property": ["r²SCAN single point with band energies, 2 runs (8 atoms, 441 k-points): 18 s (bands at 100 k-points) and 23 s (bands at 207 k-points) on 4 vCPUs (AMD EPYC).", "r²SCAN single point with band energies, 5 runs (8 atoms, 441 k-points): from 14 s (bands at 320 k-points) to 23 s (bands at 1,542 k-points) on 16 vCPUs (AMD EPYC), summing to 83 s.", "BoltzTraP2, band interpolation and Boltzmann transport, 4 runs (8 atoms, 7 bands): from 5 s (100 irreducible k-points) to 24 s (1,542 irreducible k-points) on 4 vCPUs (AMD EPYC), summing to 43 s.", "Together these used 28 vCPU-minutes."]}}